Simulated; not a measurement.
{"fragment": "chd", "formula": "C6H8", "abbreviations": {"chd": "1,3-cyclohexadiene, C6H8"}, "face": "γ-TiAl(110)", "about": "Part of a network of reactions for the thermal atomic layer deposition of TiAl on itself. The slab was cut from the crystal at rev-vdW-DF2's lattice (a = 2.808, c = 4.064 Å), and is 8.4 Å thick, with its lowest 57% of atoms held and Al outermost. Its indices are those of the usual four-atom cell, whose a is √2 times that one. In rev-vdW-DF2 it had the lowest surface energy, by only 1 to 3%, of 8 endings of 5 low-index faces that aren't polar, each in its smallest cell, at chemical potentials midway between those of the film's equilibria with its two neighbouring solids. In rev-vdW-DF2's tests of this slab with Cl, CO and an adatom, a finer k-mesh than the energies' moved an energy of adsorption by up to 0.02 eV (1.3%), a wider cell (where the site was the same) by 0.02 eV (1.4%), and more held layers by 0.09 eV (6.0%), where the percentages are of those energies' mean size. The film is taken to be this form of the crystal, though it may grow in another, or be amorphous. The clean slab has no moment in rev-vdW-DF2, but r²SCAN+rVV10 has a magnetic state that is 5 meV an atom lower, which isn't used.", "method": "Plane-wave PAW DFT. rev-vdW-DF2 made the structures and vibrations, from starts that learned potentials proposed, and r²SCAN+rVV10, optB88-vdW and RPBE are single points on those structures. optB88-vdW is close kin to rev-vdW-DF2, so their agreement shows little, and RPBE has no dispersion, so it binds large fragments too weakly. A star marks what is adsorbed. Each fragment is alone in its cell on a clean face, where a film that grows is crowded and rough. Energies are electronic, with no zero-point energy unless they say so. The slab is Al48Ti36, with its lowest 48 atoms held, in a cell of 1.37 nm² by 25 Å, with a dipole correction. Its k-mesh is 2×2 shifted for structures and 3×3 for energies, which are extrapolated from a Gaussian smearing of 0.2 eV. Each energy had a search for lower electronic states. rev-vdW-DF2's also tested for a magnet, and the other methods have spin only where it found one. Free molecules and solids were relaxed in rev-vdW-DF2 too, in cells and meshes of their own, and each method has one cutoff for them and the slab. Atoms count as bonded within 1.22 times the sum of their covalent radii plus 0.1 Å, and hollows of different stacking aren't told apart. Wavenumbers are with the slab held still, so by the reduced mass the stretch of a bond to one of its atoms is too low, by up to about half where that atom is much the lighter.", "search": "The learned potential PET-MAD relaxed 112 starts, which were made by docking it at random sites. It then tried 96 changes to the lowest. Another learned potential relaxed 144 more starts. DFT relaxed 5 of the proposed structures.", "known_errors": ["Against 9 binding energies of H, O and small molecules on Ru, Rh and Ir, derived from measurements, the mean absolute error was 0.33 eV (29% of the mean size) in rev-vdW-DF2, 0.49 (43%) in r²SCAN+rVV10, 0.33 (29%) in optB88-vdW and 0.29 (25%) in RPBE. In rev-vdW-DF2, all of them were too strong. RPBE's error is mostly that of NH₃ and two alkanes, which it binds too weakly or not at all. In rev-vdW-DF2, 7 differences between them of over 0.2 eV (0.61 on average) were 25% off, and 100% had the right sign. So rev-vdW-DF2 missed our pass mark (0.2 eV and 25%, with differences under 50% off and 85% right in sign). Trends between faces are barely tested. No measured case had a halogen, a precursor or a large ligand, or was on Mo or a compound.", "A random 75 early fragments were searched again, about three times as hard and from another seed. In rev-vdW-DF2 that found a state over 0.1 eV lower (3% of a mean formation energy) in 6 of them, by at most 0.8 eV. The larger ones among them had had about 50 to 65 starts on PET-MAD, where later ones have 112."], "first_starts_that_became_something_else_on_PET-MAD": {"cyclo[CCHCH2CH2CHCH]* + H*": 4, "[CH]1[CH2][CH2][CH]2[CH][CH]12*": 1}, "adsorption_energy_eV": {"reaction": "chd(g) → chd*", "rev-vdW-DF2": -0.65, "r²SCAN+rVV10": -0.67, "optB88-vdW": -0.69, "RPBE": 0.19, "range": "0.88 eV, 160% of their mean size (0.04 eV without RPBE)", "signs": "differ, but only by RPBE's"}, "formation_energy_eV": {"reaction": "6 CH4(g) → chd* + 8 H2(g)", "rev-vdW-DF2": 5.9, "r²SCAN+rVV10": 6.73, "optB88-vdW": 5.81, "RPBE": 7.45, "range": "1.64 eV, 25% of their mean size (0.92 eV without RPBE)", "signs": "agree"}, "desorption": {"about": "Whole, by detailed balance with an ideal gas, assuming that every collision sticks with no barrier, on 15 sites a nm². It may react sooner. The adsorbate's atoms vibrate harmonically on a rigid slab, with imaginary modes and those under 50 cm⁻¹ raised to that, which understates the entropy of what is loosely bound.", "°C": [200, 300, 400], "rev-vdW-DF2_zero_point_change_on_adsorbing_eV": 0.0, "free_energy_of_adsorption_at_10_Pa_eV": {"rev-vdW-DF2": [0.54, 0.77, 1.0], "r²SCAN+rVV10": [0.51, 0.75, 0.98], "optB88-vdW": [0.49, 0.73, 0.96]}, "log10_rate_constant_per_s": {"rev-vdW-DF2": [9.7, 10.7, 11.4], "r²SCAN+rVV10": [9.4, 10.5, 11.2], "optB88-vdW": [9.2, 10.3, 11.1], "range": [0.5, 0.4, 0.3]}, "unbound_at_this_structure_or_too_weakly_bound_for_a_rate_in": ["RPBE"]}, "in_rev-vdW-DF2": {"bonded": "no bond to the slab", "bonds_to_the_slab_Å": "none, and the nearest contact is 2.65 Å", "own_bonds_Å": {"C1–C3": 1.46, "C3–C5": 1.36, "C5–C7": 1.5, "C7–C10": 1.54, "C1–C13": 1.37, "C10–C13": 1.5}, "bader_charge_e": -0.22, "bader_charges_e": {"C1": -0.12, "C3": -0.11, "C5": -0.09, "C7": 0.03, "C10": 0.05, "C13": -0.14}, "work_function_eV": {"clean": 4.29, "with_it": 3.77}, "largest_move_of_a_slab_atom_Å": 0.1, "wavenumbers_cm-1": "53 55 57 59 110 127 164 244 476 502 556 654 749 762 821 890 895 929 949 964 981 1063 1142 1154 1166 1235 1297 1316 1355 1395 1398 1414 1517 1584 2808 2891 2924 2953 3061 3066 3081 3089", "structure_Å": "C1 0.00 0.00 2.55; H2 -0.99 0.43 2.38; C3 0.13 -1.45 2.65; H4 -0.78 -2.05 2.60; C5 1.34 -2.03 2.86; H6 1.42 -3.11 2.96; C7 2.61 -1.23 2.96; H8 3.25 -1.66 3.75; H9 3.18 -1.38 2.02; C10 2.41 0.28 3.20; H11 2.47 0.51 4.28; H12 3.23 0.84 2.73; C13 1.08 0.81 2.74; H14 0.95 1.90 2.76"}, "run_times": ["a search for a fragment's poses with the learned potential PET-MAD (98 atoms): 703 s on 16 vCPUs (AMD EPYC).", "relaxations with a learned potential, and not DFT (98 atoms): 19 s on one shared H100.", "rev-vdW-DF2 relaxation of a slab, 6 runs (84 to 98 atoms): 24 to 790 s each on 16 vCPUs (AMD EPYC, Intel Xeon).", "rev-vdW-DF2 single point on a slab, with a search for lower electronic states, 3 runs (84 to 98 atoms): 22 to 530 s each on 16 vCPUs (AMD EPYC, Intel Xeon).", "r²SCAN+rVV10 single point on a slab, with a search for lower electronic states, 2 runs (84 to 98 atoms): 85 to 380 s each on 16 vCPUs (AMD EPYC, Intel Xeon).", "optB88-vdW single point on a slab, with a search for lower electronic states, 2 runs (84 to 98 atoms): 35 to 160 s each on 16 vCPUs (AMD EPYC, Intel Xeon).", "RPBE single point on a slab, with a search for lower electronic states, 2 runs (84 to 98 atoms): 26 to 193 s each on 16 vCPUs (AMD EPYC, Intel Xeon).", "rev-vdW-DF2 force constants of an adsorbate by finite differences in the DFT code, 3 runs (98 atoms): 304 to 1,546 s each on 16 vCPUs (AMD EPYC, Intel Xeon)."]}